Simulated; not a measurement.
{"formula": "Ca6RuO8", "space_group": "Fm-3m", "property": "Raman spectrum", "method": {"name": "harmonic modes at Γ, from force constants by displacements in r²SCAN", "program": "The DFT code, with our own scripts for the modes and their symmetries", "known_error": "In our tests on 11 magnets with a gap, ten of them with a U, half of 62 measured Raman lines were met within 1.2%, and nine in ten within 3.8%."}, "notes": ["Only a few kinds of bond are examined in naming a mode's motion, so it may also stretch others.", "The magnetic order has less symmetry than the atoms, and the modes are averaged over its domains, so any splitting that it causes is left out.", "Scattering by magnons is left out.", "The remaining notes are on the crystal's structure and ground state.", "r²SCAN can choose the wrong magnetic order, or give one to a crystal that really has none."], "caution": "The crystal's structure or ground state is in some doubt; see the notes after the results.", "structure": {"cell": {"a": 9.431}, "sites": [["Ca", "24d", 0, 0.25, 0.25], ["Ru", "4a", 0, 0, 0], ["O", "8c", 0.25, 0.25, 0.25], ["O", "24e", 0.2183, 0, 0]], "relaxed_in": "r²SCAN", "starting_structure": "a calculated one, made by putting other elements into a structure from the Materials Project or the Crystallography Open Database and relaxing it with the learned potential PET-OMat"}, "values": {"lines_allowed_by_symmetry": 4, "strongest_line_cm-1": null, "strongest_line_percent_of_area": null, "strongest_line_efficiency_1e-9_per_cm_per_sr": null, "total_efficiency_1e-9_per_cm_per_sr": null, "lines": [{"frequency_cm-1": 341, "symmetry": "T2g", "kinetic_energy_and_motion": "O 100%"}, {"frequency_cm-1": 437, "symmetry": "Eg", "kinetic_energy_and_motion": "O 100%; stretches Ru–O antisymmetrically"}, {"frequency_cm-1": 484, "symmetry": "T2g", "kinetic_energy_and_motion": "O 100%; bends RuO₆ groups"}, {"frequency_cm-1": 557, "symmetry": "A1g", "kinetic_energy_and_motion": "O 100%; stretches Ru–O symmetrically"}], "optical_modes_by_where_symmetry_allows_them": {"Raman": "A1g + Eg + 2T2g", "infrared": "6T1u", "neither Raman nor infrared": "A2u + Eu + T1g + 3T2u"}}, "ground_state": {"method": "r²SCAN", "program": "dft", "energy_above_hull_meV_per_atom": 10, "magnetic_order": "antiferromagnetic"}, "notes_on_the_results": {"notes": ["The lines' areas aren't calculated. The DFT code gives a magnet's only in a GGA, and in PBEsol without a U this one has no gap, or almost none.", "A separate calculation of its harmonic spectrum, by frozen waves, found no imaginary mode at its own wavevectors.", "The remaining notes are on the crystal's structure and ground state.", "In its magnetic order, a distortion strains the crystal by up to 0.5% and shifts atoms by up to 0.05 Å, which is averaged out in the structure that is given.", "Without a U, the gap in r²SCAN of a compound with moments on an open d shell can be several times too narrow.", "The ground state leaves out spin–orbit coupling, which is strong on Ru, and can change or remove the moments, and with them the order and any gap."]}, "run_times": {"this_property": ["r²SCAN finite-difference Γ-point phonons with their ground state (30 atoms, 96 k-points, spin-polarised): 14 min on 16 vCPUs (Intel Xeon).", "PBEsol single point (30 atoms, 36 k-points, spin-polarised): 25 s on 4 vCPUs (Intel Xeon).", "Together these used 3.7 vCPU-hours."]}}